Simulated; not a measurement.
{"formula": "Na2InVBr6", "space_group": "P1", "property": "orbital make-up of the electronic states", "method": {"name": "r²SCAN+U+rVV10 (U = 1 eV on V), with Löwdin's projections of the states", "program": "our DFT code", "known_error": "In our tests on eleven compounds of Cr to Ni, VASP's U, which acts on other orbitals than our DFT code's, gave the d states 1 to 9 points more of the valence edge, in one made the lowest empty state another band's, and moved the d states' centre up by up to 0.4 eV and the anion's p down by up to 0.6 in the five where those were compared, while another choice of orbitals often changes a share by 10 to 60% of itself."}, "notes": ["Our DFT code projects the states on free atoms' orbitals, made orthogonal by Löwdin's method, and our own script averages over energy, so counts and shares are approximate.", "A shell's centre is the mean energy of the middle 80% of its filled states, over all its element's atoms, and its marks are the means around their 10% and 90% points. Its count includes its share of the bonds, so a formally empty shell has one too.", "Energies are from the valence-band top, and states are counted down to −17 eV. A shell may have gaps between its marks, so its centre is a mean and needn't be a level. Weight in a distant band can pull a mark far out, and the centre too.", "The U lowers the filled states of the shell that it acts on and raises the empty ones, so these figures depend on its size.", "The shares of the highest filled and the lowest empty state are means over any states that are degenerate with them. Those within 0.3 eV can differ, since a flatter band nearby can outweigh that state.", "The rest of the states lies in shells that aren't named, such as most elements' outer s, or in no orbital, as between the atoms. Most metals' empty p shells aren't projected on, so their neighbours' counts and shares take in part of that weight.", "These states are calculated without spin–orbit coupling, which would split Br 4p and In 5p.", "The remaining notes are on the crystal's structure and ground state.", "In our tests on five chlorides and bromides, the gap in r²SCAN with a U was up to 1.5 eV too narrow.", "r²SCAN+U+rVV10 can choose the wrong magnetic order, or give one to a crystal that really has none.", "With a U, an order of the d orbitals can distort a crystal far more than it really does."], "caution": "The crystal's structure or ground state is in some doubt; see the notes after the results.", "values": {"filled_shells": {"In 5s": {"electrons_per_atom": 1.9, "centre_eV": -2.48, "lower_mark_eV": -5.0, "upper_mark_eV": -0.1}, "In 5p": {"electrons_per_atom": 0.9, "centre_eV": null, "lower_mark_eV": null, "upper_mark_eV": -1.8}, "V 3d": {"electrons_per_atom": 3.4, "centre_eV": -2.3, "lower_mark_eV": -4.1, "upper_mark_eV": -0.8}, "Br 4p": {"electrons_per_atom": 5.5, "centre_eV": -2.62, "lower_mark_eV": -4.1, "upper_mark_eV": -1.4}}, "shares_within_0.3_eV_of_the_valence_band_top_percent": {"Br 4p": 47, "In 5s": 40, "V 3d": 9, "In 5p": 1, "the rest": 3}, "shares_within_0.3_eV_of_the_conduction_band_bottom_percent": {"V 3d": 79, "Br 4p": 15, "In 5s": 4, "In 5p": 1, "the rest": 1}, "shares_of_the_highest_filled_state_percent": {"Br 4p": 51, "In 5s": 44, "V 3d": 2, "In 5p": 1, "the rest": 3}, "shares_of_the_lowest_empty_state_percent": {"V 3d": 83, "Br 4p": 10, "In 5p": 4, "In 5s": 2, "the rest": 1}}, "structure": {"cell": {"a": 7.168, "b": 7.198, "c": 7.751, "alpha": 62.6, "beta": 62.89, "gamma": 60.27}, "sites": [["Na", "1a", 0, 0, 0], ["Na", "1a", 0.4771, 0.4787, 0.5643], ["In", "1a", 0.1874, 0.1848, 0.4372], ["V", "1a", 0.6706, 0.6695, 0.9901], ["Br", "1a", 0.0389, 0.7427, 0.773], ["Br", "1a", 0.2928, 0.6145, 0.2271], ["Br", "1a", 0.4492, 0.0335, 0.7699], ["Br", "1a", 0.6176, 0.8604, 0.2278], ["Br", "1a", 0.7513, 0.4462, 0.7672], ["Br", "1a", 0.858, 0.2925, 0.229]], "relaxed_in": "r²SCAN+U+rVV10 (U = 1 eV on V)", "starting_structure": "a calculated one from the Alexandria database"}, "ground_state": {"method": "r²SCAN+U+rVV10", "program": "our DFT code", "energy_above_hull_meV_per_atom": 125, "magnetic_order": "antiferromagnetic", "kind_of_order_is_decided_in_this_method": false}, "notes_on_the_results": {"notes": ["Part of In 5p lies far down, among the s bands, which pull its lower mark down to −14.9 eV, and can pull its centre too, which comes out at −4.97 eV, so neither is given as a value.", "The remaining notes are on the crystal's structure and ground state.", "The crystal's structure is within 0.1 Å of space group R3.", "The crystal's relaxation began in space group R3 with 10 atoms in the primitive cell, and didn't keep that symmetry.", "The magnetic order is undecided, since the lowest states are too close to rank with confidence. The spins lie 7.2 Å or more apart and hardly couple, so they would be paramagnetic at all but the lowest temperatures.", "The gap depends on the order: in r²SCAN+U+rVV10 and on the same k-points, another state, with a net moment of 2.0 μB per formula unit, has a gap that is 0.06 eV narrower.", "The electrons with a U may settle in several states, and this is the lowest that a search found in this cell."]}, "run_times": {"this_property": ["Our DFT code, r²SCAN+U+rVV10 single point with density of states (20 atoms, 48 k-points, 336-point k-mesh for the density of states, spin-polarised): 13 min on 16 vCPUs (Intel Xeon)."]}}